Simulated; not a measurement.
{"formula": "AgAuAl2Te4", "space_group": "I-42m", "property": "spin–orbit splittings at the band edges", "method": {"name": "r²SCAN with spin–orbit coupling", "program": "dft", "known_error": "In our tests on 11 semiconductors with no atom heavier than tellurium, r²SCAN's split-off energies were typically 5% under the measured ones (in Carrier and Wei, arXiv:cond-mat/0403409), while its gaps are usually too narrow, and its spin splittings have had only one test against measurement (Sakano et al., arXiv:1205.3005)."}, "notes": ["The bands, and so the gap, were made self-consistent with spin–orbit coupling, with no atom moved.", "Coordinates of k are in the reciprocal axes of the conventional cell.", "The remaining notes are on the crystal's structure and ground state.", "r²SCAN+rVV10 puts Cu's and Ag's filled d levels too high, so such a compound's gap is typically 0.6 to 1.1 eV too narrow, and can close.", "With spin–orbit coupling a gap in r²SCAN+rVV10 is usually too narrow, so it needn't be nearer the real one than the gap without."], "caution": "Some of these results are doubtful; see the notes after them.", "values": {"r²SCAN_gap_without_the_coupling_eV": 0.81, "r²SCAN_gap_with_the_coupling_eV": 0.64, "valence_top_at": "near k = (0.01, 0, 0.01)", "conduction_bottom_at": "near k = (0.01, 0, 0.01)", "valence_spin_splitting_meV": 2, "valence_spin_splitting_coefficient_α_eV_Å": 0.19, "conduction_spin_splitting_meV": 5, "conduction_spin_splitting_coefficient_α_eV_Å": 0.46}, "structure": {"cell": {"a": 6.105, "c": 12.846}, "sites": [["Ag", "2a", 0, 0, 0], ["Au", "2b", 0, 0, 0.5], ["Al", "4d", 0, 0.5, 0.25], ["Te", "8i", 0.2482, 0.2482, 0.3694]], "relaxed_in": "r²SCAN+rVV10", "starting_structure": "a calculated one from the Alexandria database"}, "ground_state": {"method": "r²SCAN+rVV10", "program": "dft", "energy_above_hull_meV_per_atom": 53, "magnetic_order": "none"}, "notes_on_the_results": {"notes": ["Without the coupling, the valence edge at Γ has three levels within 624 meV. With it, the second pair of levels there lies 194 meV lower than the first, and the third 884 meV lower. The closest fit to one threefold level has a split-off energy of 499 meV. That doesn't count as a value, since levels so far apart may be unrelated, and fit by chance.", "Without the coupling, the conduction edge isn't a threefold level that lies clear of the other bands, so it gets no split-off energy.", "Spins at the valence edge: the band's two branches lie 2.1 meV apart. The edge lies 0.006 Å⁻¹ from Γ, where time reversal makes them meet, and under 1 meV higher than the band there. Near Γ they part by 2αk, with a linear coefficient α of 0.19 eV Å across [0 0 1] and next to nothing along it. The two branches carry next to no spin.", "Spins at the conduction edge: the band's two branches lie 4.9 meV apart. The edge lies 0.006 Å⁻¹ from Γ, where time reversal makes them meet, and 1.1 meV lower than the band there. Near Γ they part by 2αk, with a linear coefficient α of 0.46 eV Å across [0 0 1] and next to nothing along it. The spins turn the opposite way to k as k goes round the point, in Dresselhaus's pattern. Their component along any one axis makes up at most 50% of their squared length, with each direction of k weighted by its splitting squared. Rashba's pattern makes up 0% of the spins' squared length, with the same weights."]}, "run_times": {"this_property": ["r²SCAN single point, 2 runs (8 atoms): 8 s (36 k-points) and 12 s (144 k-points) on 4 vCPUs (AMD EPYC).", "r²SCAN single point with band energies, 2 runs (8 atoms, 5×5×5 k-mesh): 9 s (bands at 3 k-points) and 22 s (bands at 70 k-points) on 4 vCPUs (AMD EPYC).", "r²SCAN+SOC single point with band energies (8 atoms, 75 k-points, with a search for the band edges over many further k-points): 24 s on 16 vCPUs (AMD EPYC).", "Together these used 9.8 vCPU-minutes."]}}